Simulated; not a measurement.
{"film": "amorphous In–Ga–Zn oxide (In:Ga:Zn = 3:1:2)", "defect": "one added H", "series": "Added H atoms in amorphous In–Ga–Zn oxide (In:Ga:Zn = 3:1:2), from site to site", "method": "Plane-wave PAW DFT in our DFT code, at the one k-point (¼, ¼, ¼) and at the film's own fixed lattice. r²SCAN found the structures, with the middle of a smooth cutoff at 330 eV in the searches and then at 540 eV. HSE06, DD-PBE0 and HISS are single points at those structures, at 510 eV. DD-PBE0 has 1/ε∞ = 0.26 of exact exchange, by the film's calculated ε∞, and HISS is a double range-separated hybrid. An even number of electrons was relaxed without spin, and then tested for a lower magnetic state in r²SCAN, but in the hybrids only at saddles with a narrow gap. \"HSE06, relaxed\" is no single point, but has each structure converged again in HSE06. At each charge DFT relaxed starting structures about the site, and for a full shell that stayed there a learned potential proposed more. The lowest form at the site was taken, which needn't be the lowest in the cell. Where hops were searched, it then settled, step by step, into any lower minimum that it reaches with its electrons kept, either over less than 0.2 eV or, if that minimum is no hop away, by a way no higher than its lowest hop. Values are for the settled form unless they say otherwise. H was searched throughout one sphere, of radius 3.5 Å about an O, so its forms lie at different places. At +1 it's a hydroxyl. At −1 it was searched as H⁻ on metal, and separately as a hydroxyl beside two electrons that metals trap within 4.2 Å of the H, and a level takes the lower of those in each method unless it says otherwise. That second search mostly began by drawing two metals together as the O between them made way. It had no learned potential, hops or settling, so how fast its form arises is unknown, and charge 0 wasn't started from it. A formation energy has the Fermi level at the conduction edge, counts O from ½O₂ and H from ½H₂ at rest, and has Kumagai and Oba's correction for a charge's images. A level (q/q′) is the Fermi level at which those charges tie. Levels are counted from the same method's conduction edge in the perfect cell, with its atoms at rest, so a negative one is in the gap and a positive one in the band. That edge is at Γ, from a 2×2×2 mesh. Electrons that spread over more than a quarter of the atoms are the band's, and give no value. Atoms' shares and charges, lengths and harmonic wavenumbers are r²SCAN's. A free energy adds the ideal gas and three modes for each atom that comes or goes, and no other change in the film's vibrations or edges. To see whether the glass itself had relaxed, each full shell's form was undone, with any missing O put back in the best of up to 25 holes. A form one hop away wasn't, and may include such a gain. It's the end of one of the lowest few hops, and others may end lower. In, Ga and Zn count as bonded to O within 2.65, 2.35 and 2.5 Å, and to H within 2.45, 2.2 and 2.25. A bond to O is broken or made if it passes that by 0.15 Å on both sides. Coordinates are in Å from the O, the vacant site, the H or the middle of two H.", "film's_making": "The film is modelled by 7 cubic, periodic and stoichiometric cells of 168 atoms, with no surface and no hydrogen of their own. A learned potential cooled each from a melt, at 10 K/ps from 1,900 to 700 K, at no pressure. 1 more of this film's cells was dropped for beginning to crystallise. r²SCAN relaxed the cells to zero pressure, though a cube keeps a shear stress of about 1 GPa, and aged them: it put a vacancy (neutral, and +2) or a proton at each O, or a hydride beside each metal atom, relaxed, undid that and relaxed again, and kept any form that was over 0.04 eV lower with no O–O or metal–metal bond. A wider search can still find lower ones. A sputtered or ALD film isn't made so, and its structure may differ.", "known_errors": "At 34 sites r²SCAN's search was repeated with twice the effort and another seed. Of their 60 forms, 49 kept their energy within 0.05 eV. Seven came out lower, by up to 0.4 eV (about 30% of r²SCAN's gap), and four higher, by up to 0.75. Forms in five compositions were relaxed again in cells eight times as large, in r²SCAN at the lower cutoff and with no new search. Some bare vacancies then gave their electrons to the band, and fell by 0.4 to 1.5 eV (30% of r²SCAN's gap or more), so the small cell can hold forms that a film wouldn't. They were all three neutral ones whose filled level lay within 0.3 eV of the conduction edge, three of 13 from there to 0.7, and seven of nine at +1 within 0.6, but none of 13 deeper forms. With electrons kept at the defect, 39 levels moved by 0.05 eV (root mean square; 4% of that gap), and 81 formation energies by 0.06, but 20 others, in which more than five atoms move over 0.5 Å, by 0.18 (15%). At the same structures, 16 r²SCAN levels differed in VASP by 0.04 eV, and 40 formation energies by 0.07 (root mean squares; 3 and 5% of the gap). From each method's conduction edge, 29 levels lay on average 0.57 eV higher in r²SCAN than in the RPA with G₀W₀'s edge, and 0.40 higher in HSE06 (19 and 14% of G₀W₀'s gap). DD-PBE0's and HISS's differed from the RPA's by 2 and 5% of it (root mean squares), though their gaps are 17% wider. Those tests were made before the hydroxyl was searched at −1. With about twice the starts its energy stayed within 0.05 eV at 17 of 24 sites, fell at six, by up to 0.3 eV (about 25% of r²SCAN's gap), and rose at one, by 0.4. A site then also starts from the whole cell's other minima, which lowered about one in eight, by a median of 0.3 eV and up to 1.2. Others may be missed by as much. In cells eight times as large, 20 forms with two electrons trapped beside one H were relaxed again too. Five of the nine whose filled level lay over r²SCAN's conduction edge or within 0.3 eV of it gave them to the band, but none of 11 deeper ones. With their electrons kept, their levels moved by 0.05 eV (root mean square; 3% of r²SCAN's gap). With the hydroxyl, 13 r²SCAN levels differed in VASP by 0.02 eV (2% of the gap), and 11 lay on average 0.57 eV over the RPA's, HSE06's 0.36 over, DD-PBE0's 0.04 under and HISS's 0.06 over (19, 12, 1 and 2% of G₀W₀'s gap). The correction for images puts its whole charge at the H, which by a model of two point charges lowers its level by about 0.02 eV.", "lab_check": "We found no measured thermodynamic level or formation energy of this defect in an amorphous film, so those and their trends with composition are unchecked. r²SCAN and HSE06 make H a shallow donor in crystalline ZnO, In₂O₃ and β-Ga₂O₃, as H or muonium is observed to be, while DD-PBE0 and HISS put its (+1/−1) level 0.3 eV under β-Ga₂O₃'s conduction edge. In dense amorphous InGaZnO₄ each method makes the lowest H⁺ stabler than the lowest H⁻ up to the conduction edge, in all eight cells, and in HSE06 no neutral atom was stable at any of 58 sites, as measured carriers and muons imply. A hydroxyl beside two trapped electrons, which was searched after that check, is stabler than the cell's lowest H⁺ at the edge in one of them in DD-PBE0 and HISS, and in none in r²SCAN or HSE06. With no bar set, H⁻'s filled level there (at the 50 or so sites where it stood out from the valence band) was on average 27% shallower in HSE06 than a measured state that grows with H but may be OH's, and 3 to 6% deeper in HISS and DD-PBE0. Five of hydrogen's harmonic wavenumbers in crystalline ZnO and In₂O₃ were 5.3% from measured ones in r²SCAN (root mean square, with the stretches' anharmonicity taken out), which just misses our bar of 5%. HSE06's gap of amorphous InGaZnO₄ is 21% under measured ones, and DD-PBE0's and HISS's are 8 to 9% over.", "cell": {"atoms": "In36 Ga12 Zn24 O96", "side_Å": 12.93, "film's_density_g/cm³": 6.19}, "site": "cell 4, site 155, an O that was chosen at random, apart from its cell's others", "cell's_gap_eV": {"r²SCAN": 1.07, "HSE06": 2.15, "DD-PBE0": 2.94, "HISS": 3.04, "HSE06, relaxed": 2.22}, "calculated_static_permittivity_in_the_correction": 13.9, "charges": [{"charge": "+1", "starting_structures": "53, of which 12 went to another place or bonding", "hydrogen_is": "a hydroxyl", "hydrogen": [{"nearest_O_Å": 0.999, "next_O_Å": 1.68, "between_those_O_Å": 2.68, "nearest_O's_metals": "In at 2.20 Å (6 O), In at 2.23 Å (6 O), In at 2.27 Å (5 O)", "Bader_charge_e": 0.62}], "from_the_chosen_site_Å": 4.26, "film's_change": {"furthest_move": "O by 1.25 Å", "move_over_0.5_Å": "2 O", "bonds_broken": "1 In–O and 1 Zn–O", "bonds_made": "1 In–O and 2 Ga–O"}, "atoms_within_3.5_Å_xyz": "H 0.00 0.00 0.00; O -0.52 0.77 0.36; O 0.85 -1.27 -0.70; O 2.22 0.64 1.11; In -0.51 2.16 -1.35; In -2.25 -0.22 1.35; O -1.30 -2.20 0.75; In 0.48 1.35 2.31; O -0.74 0.53 -2.61; Ga 1.57 -0.48 -2.28; Ga -0.17 -2.86 -0.68; O -0.77 -0.31 2.90; In 2.66 -1.38 0.62; O 1.77 1.35 -2.23; Zn -0.13 -2.20 2.26; O -3.27 0.03 -0.56; O 1.06 3.14 -0.27; In -2.39 -0.73 -2.34", "H's_wavenumbers_cm⁻¹": [3042, 1183, 1006], "formation_energy_eV": {"r²SCAN": -1.41, "HSE06": -1.27, "DD-PBE0": -0.94, "HISS": -0.98, "HSE06, relaxed": -1.21}, "of_which_the_images'_correction_in_r²SCAN_eV": 0.09}, {"charge": "0", "searched_without": "any start from the hydroxyl beside trapped electrons, which with one electron may be a form too, and the lowest", "starting_structures": "2, of which 2 gave electrons to the conduction band", "no_form": "r²SCAN found none here, and the hybrids weren't tried."}, {"charge": "−1", "searched_as": "H⁻ on metal", "starting_structures": "45, of which 5 went to another place or bonding and 8 gave electrons to the conduction band", "hydrogen_is": "H on metal", "hydrogen": [{"nearest_O_Å": 2.22, "its_metals": "Zn at 1.78 Å (4 O), In at 1.81 Å (5 O)", "Bader_charge_e": -0.44}], "from_the_chosen_site_Å": 2.59, "film's_change": {"furthest_move": "In by 0.70 Å", "move_over_0.5_Å": "1 In", "bonds_broken": "1 In–O", "bonds_made": "1 In–O and 1 Zn–O"}, "atoms_within_3.5_Å_xyz": "H 0.00 0.00 0.00; Zn 0.90 -0.79 1.32; In -1.01 1.38 0.58; O 0.25 -2.20 -0.07; Ga 0.92 -1.45 -1.60; O 1.96 0.04 -1.47; O 0.48 1.15 2.21; Zn -1.72 -1.89 -0.19; O -2.55 -0.43 0.76; O 0.45 2.79 -0.15; O -2.14 1.44 -1.29; O -0.56 -1.25 -2.71; O 2.83 -1.15 1.40; In -1.29 0.76 -3.13", "H's_wavenumbers_cm⁻¹": [1628, 943, 674], "highest_filled_Kohn–Sham_level_with_over_8%_on_H,_where_near_or_over_the_valence_edge_eV": {"r²SCAN": -0.92, "HSE06": -1.74, "DD-PBE0": -2.5, "HISS": -2.51, "HSE06, relaxed": -1.85}, "formation_energy_eV": {"r²SCAN": 1.37, "HSE06": 1.22, "DD-PBE0": 0.87, "HISS": 0.86, "HSE06, relaxed": 1.15}, "of_which_the_images'_correction_in_r²SCAN_eV": 0.08, "to_add_for_a_free_energy_eV": {"for its H, against 0.05 bar of H₂": {"100 °C": 0.32}}}, {"charge": "−1", "searched_as": "a hydroxyl beside two trapped electrons", "starting_structures": "101, of which 66 gave electrons to the conduction band, 9 went to another place or bonding and 1 trapped their charge elsewhere in the film", "hydrogen_is": "a hydroxyl", "hydrogen": [{"nearest_O_Å": 0.981, "next_O_Å": 2.01, "between_those_O_Å": 2.98, "nearest_O's_metals": "In at 2.17 Å (6 O), In at 2.19 Å (5 O)", "Bader_charge_e": 0.59}], "trapped_electrons": {"of_the_highest_filled_level": "In with 4 O has 17% (and gains 0.51 e), In with 4 O has 15% (and gains 0.50 e)", "closest_of_those_metals": "In–In at 2.81 Å, against 3.44 in the perfect film"}, "from_the_chosen_site_Å": 2.89, "film's_change": {"furthest_move": "O by 1.62 Å", "move_over_0.5_Å": "6 O and 3 In", "bonds_broken": "4 In–O, 1 Ga–O and 3 Zn–O", "bonds_made": "5 In–O, 1 Ga–O and 1 Zn–O"}, "atoms_within_3.5_Å_xyz": "H 0.00 0.00 0.00; O -0.29 -0.76 0.55; O 0.39 1.78 -0.86; O -0.30 -1.03 -2.29; In -1.93 0.06 1.72; In -1.19 -2.24 -0.78; In 1.09 0.79 -2.64; In -1.57 2.17 -1.38; In 2.93 -0.52 0.71; O -2.52 1.67 0.53; O 2.27 0.86 1.94; O 2.88 0.19 -1.40; O -0.49 0.78 3.09; O -3.05 -1.15 -0.10; In 0.67 2.38 2.16", "H's_wavenumbers_cm⁻¹": [3437, 982, 841], "trapped_electrons'_Kohn–Sham_level_eV": {"r²SCAN": 0.04, "HSE06": -0.45, "DD-PBE0": -1.15, "HISS": -0.86}, "formation_energy_eV": {"r²SCAN": 0.6, "HSE06": 0.55, "DD-PBE0": 0.23, "HISS": 0.47}, "of_which_the_images'_correction_in_r²SCAN_eV": 0.09, "relaxed_at_+1,_in_r²SCAN_at_the_lower_cutoff": {"over_the_form_given_at_+1_eV": 0.72, "film's_furthest_atom_from_its_first_place_Å": 1.11}}], "level_(+1/−1)_from_the_conduction_edge_eV": {"r²SCAN": 1.0, "HSE06": 0.91, "DD-PBE0": 0.59, "HISS": 0.73}, "that_level_with_each_form_at_−1_eV": {"searched as H⁻ on metal": {"r²SCAN": 1.39, "HSE06": 1.25, "DD-PBE0": 0.91, "HISS": 0.92, "HSE06, relaxed": 1.18}, "searched as a hydroxyl beside two trapped electrons": {"r²SCAN": 1.0, "HSE06": 0.91, "DD-PBE0": 0.59, "HISS": 0.73}}, "stable_charge_at_the_conduction_edge,_before_any_hop": {"r²SCAN": "+1", "HSE06": "+1", "DD-PBE0": "+1", "HISS": "+1"}, "those_methods_agree_on_it": true, "notes": ["At charge +1, it settled outside the places or the bonding that were searched, and the values are for where it went.", "In the second form at −1, in r²SCAN, the highest filled level lies over the conduction edge or within 0.3 eV of it, so in a larger cell the band may take its electrons.", "In the second form at −1, relaxing in HSE06 led to another structure, with a move of 0.7 Å, so that has no value.", "In the second form at −1, the film doesn't go back once the defect is undone, but in r²SCAN stays 0.45 eV over where it began."], "note_on_the_runs": "A run of rough relaxations has up to four, with the time of all and the steps of the longest.", "run_times": ["rough r²SCAN relaxations of a search, in our DFT code, 33 runs (168 to 169 atoms): 53 to 601 s each on 8 vCPUs (AMD EPYC).", "relaxations with a learned potential, and not DFT, 2 runs (169 atoms): 7 to 8 s each on one shared H100.", "r²SCAN relaxation and single point, in our DFT code, 7 runs (168 to 169 atoms): 168 to 307 s each on 8 vCPUs (AMD EPYC, Intel Xeon).", "single points in HSE06, DD-PBE0, HISS, with the search for lower states, in our DFT code, 3 runs (168 to 169 atoms): 40 to 54 s each on one H200.", "HSE06 relaxation and single point, in our DFT code, 3 runs (168 to 169 atoms): 21 to 30 s each on one H200.", "r²SCAN force constants by finite differences, in our DFT code, 3 runs (169 atoms): 307 to 823 s each on 8 vCPUs (AMD EPYC, Intel Xeon).", "the molecule H₂ in each method, in our DFT code (2 atoms): 46 s on one H200.", "rough r²SCAN relaxations of a search, in our DFT code, 28 runs (168 to 169 atoms): 129 to 2,029 s each on 4 vCPUs (AMD EPYC, Intel Xeon).", "single points in HSE06, DD-PBE0, HISS, with the search for lower states, in our DFT code (169 atoms): 43 s on one H100.", "HSE06 relaxation and single point, in our DFT code (169 atoms): 25 s on one H100.", "single points in r²SCAN, HSE06, DD-PBE0, HISS, with the search for lower states, in our DFT code (168 atoms): 129 s on one H200.", "single points in HSE06, with the search for lower states, in our DFT code (168 atoms): 40 s on one H200."]}